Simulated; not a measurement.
{"formula": "BaMgMo2O8", "space_group": "P-3m1", "property": "point defect", "of": {"defect": "Ba vacancy"}, "method": {"name": "r²SCAN supercell at one k-point, searched from several starting structures in PBEsol, corrected for its size, and set against HSE06's band edges", "program": "VASP 6.6.1, with our DFT code for the band edges and the permittivity, and pydefect 0.10.1 for the correction"}, "notes": ["Charges from +2 to −2 were calculated, in a supercell of 72 atoms whose images lie 9.9 Å apart. There, at one mean-value k-point, away from Γ, VASP relaxed 26 defect structures with PBEsol, and then, with r²SCAN, the best at each charge that the defect held. A relaxation stops, often at its first step in the second functional, once it is predicted to gain under 4 meV more in the first or 8 meV in the second, and that gain is counted. One that runs out of steps may have up to 50 meV left. The size correction (after Kumagai and Oba) uses a static permittivity of 5 to 21 by axis.", "The remaining notes are on the crystal's structure and ground state.", "In a wide-gap oxide of Ti, V, Nb, Ta, Mo or W, the gap in r²SCAN is typically 0 to 15% below the measured edge of absorption, by our tests."], "caution": "Some of these results are doubtful; see the notes after them.", "structure": {"cell": {"a": 5.715, "c": 7.141}, "sites": [["Ba", "1a", 0, 0, 0], ["Mg", "1b", 0, 0, 0.5], ["Mo", "2d", "1/3", "2/3", 0.247], ["O", "2d", "1/3", "2/3", 0.0018], ["O", "6i", 0.1626, 0.8374, 0.3199]], "relaxed_in": "r²SCAN", "starting_structure": "a calculated one from the Alexandria database"}, "values": {"stable_charges": null, "transition_levels": null, "formation_energy_with_fermi_level_at_valence_band_top_eV": null, "formation_energy_with_fermi_level_in_mid_gap_eV": null}, "ground_state": {"method": "r²SCAN", "program": "our DFT code", "energy_above_hull_meV_per_atom": 19, "magnetic_order": "none"}, "notes_on_the_results": {"notes": ["The band edges are HSE06's, by our DFT code, 5.7 eV apart. Aligned by the mean electrostatic potential, HSE06's valence-band top lies 0.71 eV below r²SCAN's, and its conduction-band bottom 0.38 eV above r²SCAN's, whose gap is 4.61 eV with the supercell's settings. Unless it is said below, a deep level stays put while those edges move, so its depth changes by that edge's shift.", "The defect's levels aren't settled, since at a charge of +2 the whole cell rearranged. Started from the same rearrangement, the perfect supercell falls by 0.26 eV in PBEsol, so at the search's rough settings the crystal itself isn't stable.", "The study goes on without counting those runs of the defect, so none of the numbers below is settled. Started from the distortion around one of the defect's states, the perfect supercell falls by 0.30 eV in PBEsol, and each state's energy may hold a gain of that kind. As the Fermi level rises through the gap, the defect's charge goes from +2 to 0, then −2. (+2/0) lies 0.18 eV above the valence-band top and 5.53 eV below the conduction-band bottom. It takes more than one electron at once, but there the charge +1 lies 0.04 eV higher, so near that a negative U isn't shown. (0/−2) lies 1.33 eV above the valence-band top and 4.37 eV below the conduction-band bottom. It takes more than one electron at once (negative U), and there the charge −1 lies 0.32 eV higher. At a charge of +2 the hole has a wide orbital made of the band's own states, so that hole's energy is counted from the valence-band top, and moves with it from r²SCAN to HSE06.", "At a charge of −2, its 12 nearest O (at first 2.79 to 3.30 Å away) move about 0.1 Å outwards. At a charge of 0, its 12 nearest O (at first 2.79 to 3.30 Å away) move by up to 0.5 Å outwards and 0.3 Å inwards, and two O have formed a bond of 1.49 Å. At a charge of +2, its 12 nearest O (at first 2.79 to 3.30 Å away) move by up to 0.5 Å outwards and 0.4 Å inwards, and two O have formed a bond of 1.49 Å.", "Formation energy, not settled: 0.69 eV with the Fermi level in mid-gap (3.38 eV at the valence-band top and −5.02 eV at the conduction-band bottom), under the conditions of growth that favour the defect most, with a chemical potential, counted from the element at 0 K, of −7.19 eV for Ba, in equilibrium with O₂ gas at 1000 K and 1 bar, solid BaMoO₄ from the Materials Project and solid MoO₃ from the Materials Project. Under the conditions that favour it least, it costs 2.06 eV more. Where the energy is below zero, the defect would form until it had moved the Fermi level. These energies put the crystal 19 meV per atom above its competing phases of other formulas, which is within the functional's error, so it is taken as level with them, which narrows the chemical potentials' range or fixes them.", "At a charge of 0 the defect can capture an electron from the conduction-band bottom, which frees 4.05 eV. Its luminescence isn't settled, since its levels aren't, so these numbers are only for information. The atoms then move, by 14.8 amu^½ Å in mass-weighted distance, and give 2.83 eV to phonons, so the emission peaks at 1.22 eV. Of that relaxation, 0.46 eV is the correction for the cell's size, mostly for the ions' polarisation beyond it. The motion and its forces are only those within the cell. By the forces that set off that motion, the phonons' mean energy is 59 meV, and so the Huang–Rhys factor is 48. That makes the band 0.96 eV wide at half its height in the cold, and 1.07 eV at 300 K. The two states' parabolas cross 0.13 eV up, which is the classical barrier to capture without light. Any error in HSE06's gap passes into these energies. This capture is at the level (0/−1), 1.66 eV above the valence-band top and 4.05 eV below the conduction-band bottom. That isn't among the levels above, since the state at a charge of −1 misses being stable by 0.32 eV where it comes nearest. In that state, with one unpaired electron, its 12 nearest O (at first 2.79 to 3.30 Å away) move about 0.1 Å outwards.", "At a charge of +2 and 0 at least one starting structure didn't settle, or rearranged the whole cell, and is left out. At a charge of 0 or above, the vacancy's holes can bond the anions around it in many ways. So further starting structures brought those anions together, or moved one towards the empty site. The most promising new structures, if any, were also relaxed in r²SCAN, and count where it finds them clearly lower. A still lower one isn't ruled out. That near the valence-band top, and at so high a charge, (+2/0) may not lie in the gap at all, given the error of the correction for the cell's size. Not every starting structure settled in the search for a distortion that traps a hole at a charge of −2, so a lower state at a charge of −1 may have been missed.", "These further numbers aren't settled. Another state at a charge of +2 isn't counted, since the whole cell rearranged. If it is counted, then by r²SCAN's own states, at +2, +1, 0, −1 and −2, (+2/0) lies 0.92 eV above the valence-band top. A rearranged cell's energy may include the 0.26 eV that the perfect supercell gains too. At a charge of −1 the search for a trapped hole found one that is bound by 1.58 eV, but without the hole that structure relaxes in PBEsol to 0.31 eV below the counted one at −2. The distortion that traps the hole costs 1.25 eV, so that its light would peak at 2.87 eV."], "on_the_method": {"known_error": "This sort of defect wasn't checked systematically, but donors' levels deeper than 0.1 eV were 0.4 eV from measured ones on average, and anion vacancies' 0.6 eV; formation energies were 0.5 eV off for Schottky and Frenkel pairs, nearly all in halides, and a like calculation of neutral oxygen vacancies was 0.8 eV off."}}, "run_times": {"this_property": ["Our DFT code, r²SCAN single point (12 atoms, 4×4×4 k-mesh): 5 s on 4 vCPUs (AMD EPYC).", "Our DFT code, HSE06 single point with band energies (12 atoms, 36 k-points, bands at 2 k-points): 25 s on 16 vCPUs (AMD EPYC).", "Our DFT code, r²SCAN single point with band energies (12 atoms, 100 k-points, bands at 4 k-points): 9 s on 4 vCPUs (AMD EPYC).", "Our DFT code, r²SCAN DFPT Γ-point phonons, permittivity and Born charges with their ground state (12 atoms, 4×4×4 k-mesh, further k-points of its own for the field's response): 20 s on 16 vCPUs (AMD EPYC).", "pydefect, finite-size charge corrections, 32 runs: 2 to 4 s each on 4 vCPUs, summing to 78 s.", "Its runs, timed or not, include those on the perfect crystal, and any on an element, but not those behind its hull of competing phases."]}}